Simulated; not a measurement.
{"formula": "GdCd", "space_group": "Pm-3m", "property": "surface energy and work function", "of": {"face": "(1 1 0)", "termination": "GdCd, with GdCd at 2.66 Å beneath it as cut"}, "method": {"name": "r²SCAN on a slab", "program": "dft", "known_error": "In our r²SCAN tests on four faces of Fe and Ni, work functions were 0.25 to 1.0 eV too low, and Fe's mean surface energy matched measurement; other magnets' are untested."}, "notes": ["The slab was started in the crystal's magnetic order, and no other was tried at the face.", "The surface stress is rough: in our test on one face of a metal, it went from 0.8 to 1.9 N/m with the mesh and the thickness.", "The moments are sizes, for each element's outermost atoms, however deep those lie. Each is within a sphere whose radius is about 0.4 of its atom's shortest bond, so a change in that bond at the face changes the value by that alone.", "The cut breaks 20.0 Gd–Cd (3.25 Å), 10.0 Cd–Cd (3.76 Å) and 10.0 Gd–Gd (3.76 Å) bonds per nm², for the two new faces together.", "The slab is bare and stoichiometric. A learned potential (PET-OMat, with Tb for Gd) chose its cut and starting positions, from which r²SCAN relaxed it. A reconstruction may have been missed, and no other thickness was tried.", "The remaining notes are on the crystal's structure and ground state.", "r²SCAN can choose the wrong magnetic order in a metal."], "structure": {"cell": {"a": 3.758}, "sites": [["Gd", "1a", 0, 0, 0], ["Cd", "1b", 0.5, 0.5, 0.5]], "relaxed_in": "r²SCAN", "starting_structure": "a calculated one from the Materials Project", "slab": {"atoms": 12, "thickness_A": 15.9, "surface_cell": {"a": 3.76, "b": 5.31, "gamma": 90.0}}}, "values": {"surface_energy_J_per_m2": 0.96, "work_function_eV": 3.49, "tensile_surface_stress_averaged_over_directions_N_per_m": 0.8, "outer_atoms_move_out_from_slab_middle_A": {"Gd": 0.01, "Cd": -0.06}, "moment_within_spheres_of_topmost_atoms_μB": {"Gd": 7.43}, "their_moment_within_spheres_in_the_crystal_μB": {"Gd": 7.39}}, "ground_state": {"method": "r²SCAN", "program": "dft", "energy_above_hull_meV_per_atom": 0, "magnetic_order": "ferromagnetic"}, "run_times": {"this_property": ["The learned potential PET-OMat, first guess at the structure, which DFT may not use (2 atoms): 9 s on 4 vCPUs (AMD EPYC).", "The learned potential PET-OMat, screening and relaxations of candidate slabs, 3 runs (at most 96 atoms): from 25 s (1 face) to 43 s (8 faces) on 16 vCPUs, summing to 94 s.", "r²SCAN relaxation in a fixed cell (12 atoms, 70 k-points, spin-polarised, cell with vacuum, 4 steps): 92 s on 4 vCPUs (AMD EPYC).", "r²SCAN single point, 3 runs (spin-polarised): from 13 s (2 atoms, 4,050 k-points) to 4.9 min (12 atoms, 165 k-points, cell with vacuum) on 4 vCPUs, summing to 5.9 min.", "r²SCAN relaxation in a fixed cell, 3 runs (spin-polarised, cell with vacuum, 4 steps): from 25 s (8 atoms, 100 k-points) to 1.9 min (28 atoms, 28 k-points) on 16 vCPUs (AMD EPYC), summing to 2.9 min.", "r²SCAN single point, 3 runs (spin-polarised): from 50 s (2 atoms, 3,630 k-points) to 2.6 min (4 atoms, 1,980 k-points) on 4 vCPUs (AMD EPYC), summing to 4.8 min.", "r²SCAN single point, 2 runs (spin-polarised, cell with vacuum): 38 s (14 atoms, 121 k-points) and 2.6 min (28 atoms, 66 k-points) on 16 vCPUs.", "Together these used 2.9 vCPU-hours.", "These runs were for 4 cuts of its faces together."]}}